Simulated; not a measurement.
{"formula": "Na2PtSe2", "space_group": "Cmc2_1", "property": "point defect", "of": {"defect": "Na on Pt's site"}, "method": {"name": "r²SCAN supercell at one k-point, searched from several starting structures in PBEsol, corrected for its size, and set against HSE06's band edges", "program": "VASP 6.6.1, with our DFT code for the band edges and the permittivity, and pydefect 0.10.1 for the correction"}, "notes": ["Charges from +1 to −1 were calculated, in a supercell of 50 atoms whose images lie 10.7 Å apart. There, at one mean-value k-point, away from Γ, VASP relaxed eight defect structures with PBEsol, and then, with r²SCAN, the best at each charge that the defect held. A relaxation stops, often at its first step in the second functional, once it is predicted to gain under 4 meV more in the first or 8 meV in the second, and that gain is counted. One that runs out of steps may have up to 50 meV left. The size correction (after Kumagai and Oba) uses a static permittivity of 7.9 to 16.2 by axis.", "Only the nearest neighbours are listed, so longer bonds may be left out.", "The remaining notes are on the crystal's structure and ground state.", "The gap in r²SCAN is typically 20 to 30% too narrow, by our tests."], "caution": "Some of these results are doubtful; see the notes after them.", "structure": {"cell": {"a": 3.709, "b": 10.748, "c": 11.309}, "sites": [["Na", "4a", 0, 0.0618, 0], ["Na", "4a", 0, 0.3253, 0.2287], ["Pt", "4a", 0, 0.3632, 0.882], ["Se", "4a", 0, 0.0511, 0.2611], ["Se", "4a", 0, 0.2225, 0.503]], "relaxed_in": "r²SCAN", "starting_structure": "a calculated one from the Materials Project"}, "values": {"host_band_gap_eV": 1.83, "stable_charges": [0, -1], "further_charges_may_be_stable": true, "transition_levels": [{"charges": "0/-1", "above_valence_band_eV": null, "below_conduction_band_eV": null}], "formation_energy_with_fermi_level_at_valence_band_top_eV": {"0": null, "-1": 1.59}, "formation_energy_with_fermi_level_in_mid_gap_eV": 0.67, "growth_for_these_energies": {"favours_the_defect": "most", "chemical_potentials_from_elements_at_0_K_eV": {"Na": -1.73, "Pt": -0.71}, "in_equilibrium_with": ["solid Na₂Se from the Materials Project", "solid PtSe₂ from the Materials Project"]}, "opposite_growth": {"chemical_potentials_from_elements_at_0_K_eV": {"Na": -1.58, "Pt": 0.0}, "in_equilibrium_with": ["elemental Pt", "solid Pt₅Se₄ from the Materials Project"], "adds_to_formation_energy_eV": 0.55}}, "ground_state": {"method": "r²SCAN", "program": "our DFT code", "energy_above_hull_meV_per_atom": 0, "magnetic_order": "none"}, "notes_on_the_results": {"notes": ["Aligned by the mean electrostatic potential, HSE06's valence-band top lies 0.44 eV below r²SCAN's, and its conduction-band bottom 0.26 eV above r²SCAN's, whose gap is 1.13 eV with the supercell's settings. These values leave out spin–orbit coupling, which narrows the ground state's gap by 0.02 eV. Unless it is said below, a deep level stays put while those edges move, so its depth changes by that edge's shift.", "The level (0/−1) isn't settled: at a charge of 0, the search for a trapped hole found only one that has at most a quarter of its orbital on any one atom, and whose depth this method can't give. Such a carrier can still be a small polaron that one atom shares with its neighbours. By r²SCAN or r²SCAN+rVV10, with the self-interaction taken out, most that we examined had over two thirds of their orbital on seven atoms. It isn't known whether the defect can turn positive.", "At a charge of −1, it has 4 Se at 2.74 to 2.77 Å and 4 Na at 3.27 Å, where Pt had 4 Se at 2.48 Å and 4 Na at 3.13 to 3.25 Å.", "These further numbers aren't settled. At a charge of 0 the search for a trapped hole found one that is bound by 0.31 eV, but only 23% of it lies on its leading atom. The distortion that traps the hole costs 0.23 eV, so that its light would peak at 1.29 eV.", "These numbers aren't settled, and are only for information. With the Fermi level at the valence-band top, the formation energy came out at 1.46 eV or less at a charge of 0. A bound isn't a run's energy, but that of the next charge with a weakly bound carrier added.", "With the Fermi level less than 0.24 eV below the conduction-band bottom its energy is below zero, so it would form until it had pushed the Fermi level back.", "The remaining notes are on the crystal's structure and ground state.", "An estimate puts this formula's other structure higher. It rests on a stored DFT result in our DFT code's r²SCAN+rVV10, shifted by a fit to the scale of our DFT code's r²SCAN. Only the shift depends on a structure that a learned potential relaxed."], "on_the_method": {"known_error": "This sort of defect wasn't checked systematically, but donors' levels deeper than 0.1 eV were 0.4 eV from measured ones on average, and anion vacancies' 0.6 eV; formation energies were 0.5 eV off for Schottky and Frenkel pairs, nearly all in halides, and a like calculation of neutral oxygen vacancies was 0.8 eV off."}}, "run_times": {"this_property": ["Our DFT code, r²SCAN single point (10 atoms, 48 k-points): 9 s on 4 vCPUs (AMD EPYC).", "Our DFT code, HSE06 single point with band energies (10 atoms, 96 k-points, bands at 4 k-points): 2.0 min on 16 vCPUs (AMD EPYC).", "Our DFT code, r²SCAN single point with band energies (10 atoms, 96 k-points, bands at 4 k-points): 14 s on 4 vCPUs (AMD EPYC).", "Our DFT code, r²SCAN DFPT Γ-point phonons, permittivity and Born charges with their ground state (10 atoms, 80 k-points, further k-points of its own for the field's response): 51 s on 16 vCPUs (AMD EPYC).", "pydefect, finite-size charge corrections, 12 runs: 2 to 3 s each on 4 vCPUs, summing to 28 s.", "Its runs, timed or not, include those on the perfect crystal, and any on an element, but not those behind its hull of competing phases."]}}